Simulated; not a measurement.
{"formula": "LiI", "space_group": "Fm-3m", "property": "the optical frequencies, with the atoms that move in each", "method": {"name": "lattice dynamics at Γ, starting from the crystal as relaxed in SCAN", "program": "VASP 6.6.1", "run_in": "SCAN", "as_run": ["VASP left the PAW compensation charge out of the functional (LNOAUGXC), except in each run's rough start in PBEsol.", "VASP calculated the vibrations at Γ from displacements in SCAN, for the relaxed crystal."], "in_general": "The harmonic frequencies at the zone centre of the primitive cell are calculated in the ground state's own method and magnetic order, for a metal or an insulator. They leave out the longitudinal shift, anharmonicity and the rest of the zone, so they can't show that a crystal is stable. Against 15 or more crystals' measurements, r²SCAN's and HSE06's highest frequency was typically 2 or 3% off, more if soft. Our DFT code gives the force constants, or VASP the forces on displaced atoms, from which our own scripts take them. The scripts impose the crystal's symmetry and the acoustic sum rule, and find the modes."}, "notes": ["VASP calculated the vibrations at Γ from displacements in SCAN, for the relaxed crystal."], "structure": {"cell": {"a": 6.001}, "sites": [["Li", "4a", 0, 0, 0], ["I", "4b", 0.5, 0.5, 0.5]], "relaxed_in": "SCAN", "starting_structure": "a measured one from the Crystallography Open Database"}, "values": {"lowest_optical_vibration_at_Γ_in_cm⁻¹": 124, "highest_vibration_at_Γ_without_the_longitudinal_shift_in_cm⁻¹": 124}, "notes_on_the_results": {"notes": ["Optical vibrations at Γ in cm⁻¹: 124 (×3). Its kinetic energy is 95% Li. In a polar crystal these are the transverse frequencies.", "Each element's frequency in cm⁻¹, if one of its atoms moved in every primitive cell, all in step, with the other atoms held, as a root mean square over sites and directions: Li 121 and I 28. The root mean square of all the frequencies at Γ, with the three acoustic ones as zero, is 88 cm⁻¹.", "VASP left the PAW compensation charge out of the functional (LNOAUGXC), except in each run's rough start in PBEsol. The crystal was first relaxed again with that setting, which made its volume 0.5% larger. This calculation doesn't test the error that LNOAUGXC itself brings."]}, "run_times": {"this_calculation": ["VASP, SCAN single point, 2 runs (2 atoms): 34 s (5×5×5 k-mesh, light settings) and 71 s (7×7×7 k-mesh) on 4 vCPUs (AMD EPYC).", "The learned potential PET-OMat, finite-difference Hessian to precondition DFT's relaxation (2 atoms): 12 s on 4 vCPUs (AMD EPYC).", "VASP, SCAN relaxation (2 atoms, 5×5×5 k-mesh, 3 steps): 4.3 min on 4 vCPUs (Intel Xeon).", "VASP, SCAN single point with band energies (2 atoms, 6×6×6 k-mesh, bands at 60 k-points): 1.9 min on 4 vCPUs (AMD EPYC).", "VASP, SCAN forces in one displaced cell for Γ phonons, 2 runs (2 atoms, 6×6×6 k-mesh): 98 s to 1.8 min each on 4 vCPUs (AMD EPYC).", "Together these used 46 vCPU-minutes."]}}